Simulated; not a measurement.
{"formula": "NaSeBr4", "space_group": "P-1", "property": "magnetic ground state among collinear orders", "method": {"name": "r²SCAN+rVV10", "program": "dft", "known_error": "On insulators without a U in our tests, it told rightly whether a magnet has a net moment or is an antiferromagnet in 124 of 135, missed measured ordered moments by 0.4 μB on average, and gave an order to 9 of 22 that really have none. Its competing phases and elements may have used any of our builds. Put on one zero, their energies agreed within 0.13 meV per atom in nine of ten, but about one magnetic run in fifty ended in another state."}, "notes": ["The moments are spins alone, and a site's is that within a sphere whose radius is about 0.4 of its atom's shortest bond.", "A label such as Br1 counts that element's sites, in the structure's order."], "caution": "Some of these results are doubtful; see the notes after them.", "values": {"magnetic_order": "antiferromagnetic", "kind_of_order_is_decided_in_this_method": true, "net_moment_μB_per_formula_unit": 0.0, "site_moments_μB": {"Se": [0.21, -0.21], "Br1": [0.04, -0.04]}, "list_of_orders": [{"order": "the ground state's order (spins opposed in all of the Se–Se pairs at 4.25 Å, all at 6.30 Å and all at 6.96 Å)", "energy_meV_per_magnetic_atom": -11.7}, {"order": "spins opposed in all of the Se–Se pairs at 4.25 Å, all at 6.30 Å and none at 6.96 Å", "energy_meV_per_magnetic_atom": -11.6}, {"order": "spins opposed in all of the Se–Se pairs at 4.25 Å, none at 6.30 Å and none at 6.96 Å", "energy_meV_per_magnetic_atom": -10.3}, {"order": "spins opposed in all of the Se–Se pairs at 4.25 Å, none at 6.30 Å and all at 6.96 Å", "energy_meV_per_magnetic_atom": -9.1}, {"order": "no moments", "energy_meV_per_magnetic_atom": 0}]}, "structure": {"cell": {"a": 4.25, "b": 6.315, "c": 6.958, "alpha": 101.34, "beta": 91.28, "gamma": 101.2}, "sites": [["Na", "1a", 0, 0, 0], ["Se", "1f", 0.5, 0, 0.5], ["Br", "2i", 0.1716, 0.2568, 0.3959], ["Br", "2i", 0.4238, 0.7521, 0.1523]], "relaxed_in": "r²SCAN+rVV10", "starting_structure": "a calculated one from the Alexandria database"}, "ground_state": {"method": "r²SCAN+rVV10", "program": "dft", "energy_above_hull_meV_per_atom": 58}, "notes_on_the_results": {"notes": ["By their coarse meshes of k-points, the list's energies can be several meV off.", "Spins are opposed in all of the Se–Se pairs at 4.25 Å. The spins form alternating (1 −1 1) layers, 3.4 Å apart.", "This is the lowest state found from 13 collinear starts. The list's distances and energies, per Se, are from rougher runs with fewer k-points, on the structure relaxed from parallel spins. With the two compared states relaxed and with the full k-points, this state lies 7.4 meV per Se below the state without moments.", "In r²SCAN+rVV10, a gap as narrow as this crystal's is often half the real one, or less."]}}